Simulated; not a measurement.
{"material": "amorphous SiO₂/largely crystalline HfO₂ with an oxide layer of 50% V and 50% Zr", "family": "dipole layers between amorphous silica and largely crystalline hafnia", "design": {"dopant": "V", "codopant": "Zr", "share": 50}, "added_cations_1e14_per_cm2": {"V": 3.63, "Zr": 3.63}, "method": "Learned potentials made this structure. NEP89 quenched the two films, and PET-MAD relaxed them, and then, with every mass set to 25 u, melted the middle of the stack at 5000 K, held it at 3200 K for 4.5 ps, cooled it to 1400 K in 9 ps and then to 100 K, and relaxed it. r²SCAN at 500 eV (PAW, Γ point, dipole correction) then relaxed it for up to 12 steps, towards 0.12 eV/Å. Atoms tagged 0 stayed where the potentials put them, and those tagged 2 moved as one body. The undoped stacks' and crystalline oxides' values were calculated beforehand in the DFT code, with the same PAW files. A threshold shift is the vacuum step of a blank, which is the same stack with a layer of HfO₂, less this stack's.", "check_against_measurements": "This method missed its check: for six elements, differences between mean shifts were 0.32 V off, where 0.25 was allowed and predicting no change gives 0.44. That supports a large change's direction, and not its size. The other quantities are unchecked. No measured shift was compared for V. No measured shift was compared for Zr.", "limits": "There is no silicon channel, gate metal or fixed charge, and the layer was put at the interface by hand. The potentials have no explicit long-range electrostatics. PET-MAD's energies favour large dipoles more than r²SCAN's do, so it probably exaggerates differences between layers. The slab's free faces can set its gap. The melt's height is fixed by an assumed volume for each oxide, which the added thickness mostly repeats.", "note": "This is one small glass. Its step scatters from glass to glass by 0.6 to 1.2 V, depending on the layer, so only the mean of many is a prediction. A state's shares are as the DFT code divides it among the atoms, and another division would give other shares.", "zero_of_the_shifts": "The blank only adds HfO₂ to HfO₂, which should shift nothing, yet its vacuum step lies 0.26 ± 0.05 V from that of the stack with no layer, for an unknown cause. So the zero of these shifts is unsure by about that much, and those from the blank were mostly more negative than the measured ones. This layer's mean shift is negative from the blank and positive from the stack with no layer, so the calculation doesn't show which way it moves a threshold.", "threshold_shift_of_all_cells_V": {"mean": -0.211, "standard_error": 0.069, "cells": 127, "mean_from_the_stack_with_no_layer": 0.052}, "r2SCAN": {"vacuum_step_hafnia_less_silica_eV": -1.844, "slab_gap_eV": 2.15, "highest_filled_state_shares": {"O": 0.95, "Si": 0.02, "Hf": 0.0, "V": 0.0, "Zr": 0.02}, "lowest_empty_state_shares": {"O": 0.25, "Si": 0.0, "Hf": 0.02, "V": 0.72, "Zr": 0.01}, "threshold_shift_V": 1.297, "largest_force_left_eV_per_angstrom": 0.087, "dopants": {"V": {"effective_coordination_number": 3.94, "oxygen_bond_angstrom": 1.716, "share_of_its_oxygens_on_Si": 0.13, "share_of_its_oxygens_on_Hf": 0.4}, "Zr": {"effective_coordination_number": 4.67, "oxygen_bond_angstrom": 2.044, "share_of_its_oxygens_on_Si": 0.24, "share_of_its_oxygens_on_Hf": 0.35}}, "Si_O_Si_bridges": 45, "oxygens_on_one_Si": 6, "O_O_bonds": 0}, "structure_from_the_learned_potentials": {"cell_angstrom": [10.5, 10.5, 30.0], "elements": "O O Si Si O O O O O Si O O O Si Si Si O O Si O Si O O Si O Si O Si O O O O O O O Si Si O Si O Si Si Si O O O Si Si O Si O O O O Si O O Si O O O O O O Si O O O O O Si O Hf O O O O Hf Hf Hf O O O O O Hf O Hf O Hf O O O O Hf Hf O O Hf O O O Hf Hf Hf O O O O Hf O O Hf O O Hf Hf O O O O O O O O Hf O Hf O O O O Hf O O O Hf Hf O Hf O O Hf O V O O Zr O O O O Zr V O V Zr O O O O O O Zr O O O V O O", "tags": "01011100010100111110101100111011011000000010000101000001101110110101001122121222111121212111222212121112122211222112112212211112111212212221121211111111111111111111111111", "positions_angstrom": [[4.548, 9.423, 6.434], [9.711, 3.594, 9.529], [1.286, 8.733, 9.043], [1.652, 1.938, 10.034], [7.406, 0.249, 17.166], [3.106, 1.291, 10.548], [8.358, 1.677, 8.604], [8.595, 7.397, 7.898], [8.01, 4.345, 7.71], [4.304, 6.378, 10.454], [7.079, 8.586, 5.945], [0.621, 1.409, 11.166], [4.397, 6.359, 8.821], [4.321, 5.8, 7.325], [5.349, 8.726, 12.086], [3.073, 10.345, 13.359], [8.855, 8.444, 10.362], [7.791, 4.037, 11.313], [9.243, 4.588, 10.714], [0.946, 1.65, 8.586], [9.352, 7.311, 9.339], [2.76, 8.645, 8.356], [5.852, 1.105, 9.789], [2.264, 2.736, 13.824], [8.089, 6.135, 5.718], [7.242, 4.876, 6.365], [6.787, 9.35, 11.606], [4.47, 1.944, 9.929], [4.322, 9.932, 12.425], [6.336, 0.711, 5.462], [4.539, 7.899, 10.933], [2.832, 5.807, 10.99], [6.229, 2.314, 7.502], [3.214, 9.625, 14.774], [2.37, 3.992, 12.814], [0.662, 1.818, 6.976], [0.393, 9.435, 6.369], [3.767, 2.085, 8.436], [6.037, 2.273, 5.904], [2.039, 2.406, 6.4], [8.977, 3.139, 8.173], [6.831, 1.205, 8.502], [0.539, 10.359, 11.654], [0.237, 0.528, 6.07], [6.647, 10.227, 7.881], [4.456, 2.57, 5.763], [3.451, 2.866, 7.019], [8.359, 8.929, 11.846], [1.895, 8.942, 5.927], [1.794, 4.597, 11.394], [9.952, 2.892, 6.891], [6.951, 3.549, 5.393], [3.434, 4.455, 7.301], [9.718, 8.455, 5.775], [8.378, 7.651, 6.31], [3.177, 1.482, 13.439], [1.917, 3.532, 10.184], [3.227, 8.516, 6.782], [9.5, 10.102, 12.086], [0.146, 4.824, 11.592], [1.557, 10.04, 12.862], [3.613, 6.975, 6.454], [2.649, 2.997, 15.402], [5.607, 5.616, 11.064], [6.135, 9.835, 6.384], [8.844, 5.971, 10.041], [0.512, 7.299, 9.22], [8.378, 7.987, 13.157], [0.296, 9.447, 7.982], [5.799, 5.492, 6.759], [6.141, 4.178, 11.564], [1.2, 9.5, 10.433], [1.457, 0.167, 23.078], [5.292, 8.922, 22.598], [3.7, 8.994, 18.742], [0.089, 0.171, 24.55], [3.769, 3.082, 17.874], [9.294, 1.917, 24.178], [1.456, 7.167, 23.076], [9.294, 8.916, 24.18], [3.902, 3.557, 20.656], [3.554, 0.628, 17.123], [1.134, 8.736, 19.036], [1.191, 9.901, 17.006], [5.337, 7.17, 24.556], [7.593, 7.185, 19.122], [8.149, 0.167, 24.606], [5.084, 5.469, 20.483], [2.569, 1.917, 22.794], [10.313, 5.473, 20.461], [3.882, 0.44, 20.228], [5.925, 3.983, 13.16], [0.09, 7.17, 24.551], [8.149, 3.668, 24.605], [4.041, 8.916, 24.181], [6.706, 7.168, 23.082], [2.909, 7.276, 17.059], [0.042, 5.423, 22.593], [2.281, 0.054, 18.969], [7.817, 1.918, 22.794], [0.106, 7.192, 16.938], [1.2, 0.115, 20.816], [7.721, 3.644, 19.112], [1.457, 3.668, 23.077], [5.036, 8.989, 20.424], [8.148, 7.166, 24.607], [5.337, 0.169, 24.555], [7.818, 5.418, 22.793], [5.367, 2.541, 15.761], [5.166, 1.974, 20.553], [7.82, 8.917, 22.794], [5.338, 3.669, 24.557], [4.041, 5.417, 24.183], [3.924, 7.275, 20.586], [9.172, 9.107, 18.655], [4.042, 1.916, 24.183], [7.709, 0.269, 19.23], [6.49, 5.445, 19.043], [0.042, 8.922, 22.594], [5.291, 5.422, 22.599], [6.535, 8.964, 19.083], [0.089, 3.669, 24.549], [2.896, 3.668, 24.605], [8.368, 3.009, 14.098], [1.421, 1.963, 18.981], [10.338, 1.932, 20.425], [6.468, 3.698, 20.923], [6.706, 0.166, 23.083], [6.403, 0.208, 20.95], [9.183, 3.714, 20.598], [1.171, 3.685, 20.946], [2.897, 0.167, 24.605], [2.567, 7.091, 19.003], [0.042, 1.922, 22.592], [2.57, 8.918, 22.79], [1.144, 7.13, 20.963], [9.293, 5.417, 24.179], [6.705, 3.668, 23.082], [5.29, 1.923, 22.599], [2.428, 3.812, 19.304], [9.009, 5.406, 18.715], [2.896, 7.167, 24.604], [10.296, 8.895, 20.543], [2.569, 5.418, 22.792], [3.854, 2.221, 16.471], [7.811, 7.179, 17.097], [6.428, 1.963, 19.004], [6.767, 3.867, 14.949], [9.549, 1.458, 15.877], [9.158, 0.154, 20.706], [1.19, 5.402, 18.968], [0.663, 2.353, 13.825], [8.917, 5.608, 16.679], [10.434, 8.803, 17.316], [3.704, 5.401, 18.993], [8.33, 0.101, 15.798], [7.053, 7.83, 14.74], [7.716, 3.935, 16.942], [8.972, 1.919, 18.894], [9.26, 9.154, 15.939], [5.634, 8.425, 16.051], [7.5, 5.75, 14.992], [9.103, 7.207, 20.519], [3.84, 8.907, 16.498], [7.33, 10.221, 14.557], [5.065, 3.214, 10.755], [6.39, 7.192, 20.93], [9.87, 2.812, 14.875], [5.633, 7.791, 13.386], [10.265, 4.231, 15.669]]}, "structure_after_r2SCAN": {"cell_angstrom": [10.5, 10.5, 30.0], "elements": "O O Si Si O O O O O Si O O O Si Si Si O O Si O Si O O Si O Si O Si O O O O O O O Si Si O Si O Si Si Si O O O Si Si O Si O O O O Si O O Si O O O O O O Si O O O O O Si O Hf O O O O Hf Hf Hf O O O O O Hf O Hf O Hf O O O O Hf Hf O O Hf O O O Hf Hf Hf O O O O Hf O O Hf O O Hf Hf O O O O O O O O Hf O Hf O O O O Hf O O O Hf Hf O Hf O O Hf O V O O Zr O O O O Zr V O V Zr O O O O O O Zr O O O V O O", "tags": "01011100010100111110101100111011011000000010000101000001101110110101001122121222111121212111222212121112122211222112112212211112111212212221121211111111111111111111111111", "positions_angstrom": [[4.548, 9.423, 6.434], [9.702, 3.621, 9.524], [1.286, 8.733, 9.043], [1.655, 2.016, 10.012], [7.385, 0.507, 17.056], [3.099, 1.386, 10.566], [8.358, 1.677, 8.604], [8.595, 7.397, 7.898], [8.01, 4.345, 7.71], [4.292, 6.453, 10.436], [7.079, 8.586, 5.945], [0.614, 1.499, 11.136], [4.397, 6.359, 8.821], [4.321, 5.8, 7.325], [5.332, 8.853, 12.0], [3.083, 10.498, 13.258], [8.861, 8.499, 10.321], [7.77, 4.089, 11.278], [9.232, 4.625, 10.696], [0.946, 1.65, 8.586], [9.352, 7.337, 9.33], [2.76, 8.645, 8.356], [5.852, 1.133, 9.793], [2.312, 2.898, 13.771], [8.089, 6.135, 5.718], [7.242, 4.876, 6.365], [6.782, 9.445, 11.516], [4.477, 1.985, 9.922], [4.319, 10.081, 12.307], [6.336, 0.711, 5.462], [4.529, 7.987, 10.878], [2.802, 5.92, 10.937], [6.229, 2.314, 7.502], [3.252, 9.784, 14.67], [2.406, 4.122, 12.737], [0.662, 1.818, 6.976], [0.393, 9.435, 6.369], [3.767, 2.085, 8.436], [6.037, 2.273, 5.904], [2.039, 2.406, 6.4], [8.977, 3.139, 8.173], [6.831, 1.205, 8.502], [0.536, 10.446, 11.601], [0.237, 0.528, 6.07], [6.647, 10.227, 7.881], [4.456, 2.57, 5.763], [3.451, 2.866, 7.019], [8.354, 9.035, 11.774], [1.895, 8.942, 5.927], [1.783, 4.694, 11.328], [9.952, 2.892, 6.891], [6.951, 3.549, 5.393], [3.434, 4.455, 7.301], [9.718, 8.455, 5.775], [8.378, 7.651, 6.31], [3.195, 1.627, 13.386], [1.91, 3.615, 10.129], [3.227, 8.516, 6.782], [9.493, 10.201, 12.016], [0.14, 4.881, 11.562], [1.558, 10.171, 12.816], [3.613, 6.975, 6.454], [2.767, 3.239, 15.314], [5.578, 5.699, 11.088], [6.135, 9.835, 6.384], [8.828, 6.015, 10.049], [0.512, 7.299, 9.22], [8.36, 8.131, 13.111], [0.296, 9.447, 7.982], [5.799, 5.492, 6.759], [6.132, 4.249, 11.525], [1.194, 9.541, 10.414], [1.418, 0.518, 22.962], [5.253, 9.272, 22.483], [3.677, 9.309, 18.66], [0.049, 0.522, 24.435], [3.816, 3.358, 17.838], [9.255, 2.268, 24.062], [1.417, 7.518, 22.961], [9.255, 9.267, 24.065], [3.876, 3.889, 20.565], [3.6, 0.902, 17.012], [1.12, 9.07, 18.938], [1.251, 10.197, 16.905], [5.298, 7.521, 24.441], [7.583, 7.512, 18.992], [8.11, 0.518, 24.49], [5.069, 5.803, 20.369], [2.53, 2.268, 22.678], [10.296, 5.81, 20.346], [3.869, 0.788, 20.097], [5.924, 4.06, 13.126], [0.05, 7.521, 24.435], [8.109, 4.019, 24.489], [4.002, 9.267, 24.066], [6.666, 7.518, 22.967], [2.898, 7.562, 16.981], [0.002, 5.774, 22.478], [2.271, 0.383, 18.857], [7.778, 2.269, 22.678], [0.122, 7.49, 16.9], [1.18, 0.456, 20.7], [7.714, 3.977, 19.005], [1.417, 4.019, 22.961], [5.029, 9.317, 20.31], [8.109, 7.518, 24.492], [5.298, 0.52, 24.439], [7.778, 5.769, 22.678], [5.473, 2.757, 15.758], [5.147, 2.316, 20.432], [7.78, 9.268, 22.679], [5.298, 4.02, 24.441], [4.002, 5.768, 24.067], [3.911, 7.602, 20.487], [9.19, 9.464, 18.53], [4.003, 2.267, 24.068], [7.696, 0.612, 19.116], [6.474, 5.789, 18.923], [0.003, 9.273, 22.478], [5.252, 5.773, 22.484], [6.533, 9.293, 18.978], [0.049, 4.02, 24.433], [2.857, 4.019, 24.489], [8.455, 3.307, 14.021], [1.412, 2.291, 18.866], [10.326, 2.27, 20.306], [6.443, 4.04, 20.803], [6.667, 0.517, 22.967], [6.377, 0.553, 20.833], [9.166, 4.049, 20.49], [1.148, 4.025, 20.832], [2.858, 0.518, 24.49], [2.544, 7.404, 18.913], [0.002, 2.273, 22.476], [2.531, 9.269, 22.675], [1.115, 7.47, 20.848], [9.254, 5.768, 24.063], [6.666, 4.019, 22.967], [5.251, 2.274, 22.483], [2.423, 4.136, 19.204], [9.003, 5.74, 18.621], [2.856, 7.518, 24.488], [10.268, 9.24, 20.43], [2.53, 5.769, 22.676], [3.937, 2.496, 16.425], [7.851, 7.485, 16.97], [6.428, 2.295, 18.887], [6.813, 4.115, 14.878], [9.525, 1.726, 15.847], [9.131, 0.494, 20.602], [1.175, 5.719, 18.86], [0.71, 2.531, 13.842], [8.962, 5.908, 16.583], [10.469, 9.116, 17.221], [3.69, 5.724, 18.895], [8.317, 0.363, 15.692], [7.028, 8.049, 14.674], [7.753, 4.244, 16.871], [8.972, 2.25, 18.784], [9.311, 9.464, 15.857], [5.631, 8.64, 16.013], [7.543, 5.988, 14.91], [9.081, 7.555, 20.396], [3.846, 9.176, 16.424], [7.335, 10.416, 14.455], [5.076, 3.286, 10.701], [6.372, 7.535, 20.812], [9.918, 3.07, 14.853], [5.599, 7.967, 13.337], [10.33, 4.478, 15.662]]}, "run_times": ["melt and quench of 2 cells with the learned potential PET-MAD, 64 runs (170 atoms): 2,926 to 6,431 s each on 4 vCPUs (AMD EPYC, Intel Xeon).", "r²SCAN relaxation, 128 runs (170 atoms): 110 to 1,240 s each on 16 vCPUs (AMD EPYC, Intel Xeon).", "HSE06 single point, 3 runs (170 atoms): 637 to 2,384 s each on 16 vCPUs (AMD EPYC, Intel Xeon)."]}